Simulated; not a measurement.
{"formula": "Ca3Zn4Al7", "space_group": "C2/m", "property": "electric field gradients and quadrupole couplings", "method": {"name": "r²SCAN", "program": "dft", "known_error": "In our tests on 74 crystals, 83 quadrupole couplings of various elements lay typically 10% from the measured ones, and within 25% four times in five, though small ones can be far off."}, "notes": ["The gradients are for atoms at rest. Vzz is the tensor's principal value of largest size. A coupling is the size of eQVzz/h, for the isotope's tabulated quadrupole moment Q (Stone, IAEA, INDC(NDS)-0833, 2021). A site's number counts its element's sites in the structure's order."], "caution": "Some of these results are doubtful; see the notes after them.", "structure": {"cell": {"a": 15.932, "b": 4.244, "c": 9.896, "beta": 127.03}, "sites": [["Ca", "2a", 0, 0, 0], ["Ca", "4i", 0.3073, 0, 0.3021], ["Zn", "4i", 0.1272, 0, 0.8427], ["Zn", "4i", 0.3419, 0, 0.7267], ["Al", "2c", 0, 0, 0.5], ["Al", "4i", 0.1571, 0, 0.4261], ["Al", "4i", 0.3323, 0, 0.9809], ["Al", "4i", 0.4934, 0, 0.6997]], "relaxed_in": "r²SCAN", "starting_structure": "a calculated one from the Alexandria database"}, "values": {"sites": {"Ca1": {"Vzz_1e21_V_per_m2": -0.74, "asymmetry": 0.23, "isotope": "43Ca", "quadrupole_coupling_size_MHz": 0.731, "highest_NQR_line_MHz": 0.156}, "Ca2": {"Vzz_1e21_V_per_m2": 1.16, "asymmetry": 0.42, "isotope": "43Ca", "quadrupole_coupling_size_MHz": 1.15, "highest_NQR_line_MHz": 0.241}, "Zn1": {"Vzz_1e21_V_per_m2": 3.27, "asymmetry": 0.09, "isotope": "67Zn", "quadrupole_coupling_size_MHz": 9.66, "highest_NQR_line_MHz": 2.89}, "Zn2": {"Vzz_1e21_V_per_m2": 0.47, "asymmetry": 0.29, "isotope": "67Zn", "quadrupole_coupling_size_MHz": 1.4, "highest_NQR_line_MHz": 0.412}, "Al1": {"Vzz_1e21_V_per_m2": -1.45, "asymmetry": 0.38, "Vzz_axis": "at 27° to its shortest bond (to Zn)", "isotope": "27Al", "quadrupole_coupling_size_MHz": 5.12, "highest_NQR_line_MHz": 1.5}, "Al2": {"Vzz_1e21_V_per_m2": -1.86, "asymmetry": 0.85, "Vzz_axis": "at 56° to its shortest bond (to Zn)", "isotope": "27Al", "quadrupole_coupling_size_MHz": 6.58, "highest_NQR_line_MHz": 1.78}, "Al3": {"Vzz_1e21_V_per_m2": 1.02, "asymmetry": 0.75, "Vzz_axis": "along a", "isotope": "27Al", "quadrupole_coupling_size_MHz": 3.62, "highest_NQR_line_MHz": 0.998}, "Al4": {"Vzz_1e21_V_per_m2": 0.84, "asymmetry": 0.73, "Vzz_axis": "along b", "isotope": "27Al", "quadrupole_coupling_size_MHz": 2.99, "highest_NQR_line_MHz": 0.828}}}, "ground_state": {"method": "r²SCAN", "program": "dft", "energy_above_hull_meV_per_atom": 47, "magnetic_order": "none"}, "notes_on_the_results": {"notes": ["By Löwdin's projections, Al1's p orbital along the axis of Vzz holds 0.96 electrons, and the two across it 0.71 each on average; Al2's p orbital along the axis of Vzz holds 1.02 electrons, and the two across it 0.78 each on average; Al3's p orbital along the axis of Vzz holds 0.92 electrons, and the two across it 0.94 each on average. These counts move charge from anions to cations, so they compare only between sites with like neighbours, and to about 0.03 electron. In our tests such counts followed large changes of a gradient, but not always those of about 10%.", "At Ca1, Ca2, Zn1 and Zn2, a coarser mesh of k-points may change the gradient by up to a quarter, or by 0.04 × 10²¹ V/m² where it is small.", "Where the asymmetry is near 1, Vzz's sign and axis say little."]}, "run_times": {"this_property": ["r²SCAN single point with electric field gradients, 2 runs (14 atoms): 13 s (375 k-points) and 18 s (675 k-points) on 16 vCPUs (AMD EPYC).", "r²SCAN single point (14 atoms, 375 k-points): 16 s on 16 vCPUs (AMD EPYC).", "Together these used 13 vCPU-minutes."]}}